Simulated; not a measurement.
{"formula": "CdSiP2", "space_group": "I-42d", "property": "the elastic constants, and the bulk, shear and Young's moduli", "method": {"name": "small strains, starting from the crystal as relaxed in PBE+D3", "program": "our DFT code", "run_in": "PBE+D3", "as_run": ["Our DFT code strained the relaxed crystal, in PBE+D3."], "in_general": "The cell is strained slightly along each independent direction, its atoms are relaxed, and the elastic constants are read from the stresses, in the ground state's own method and magnetic order. The moduli are Hill's means for a dense polycrystal at 0 K. They say how a perfect crystal gives at first, and nothing of when it yields or breaks. Our DFT code, VASP or ABINIT gives the forces and stresses, and our own scripts fit the constants to them. Outside our DFT code they also relax the atoms, and they correct VASP's stress for its cutoff."}, "notes": ["Our DFT code strained the relaxed crystal, in PBE+D3."], "structure": {"cell": {"a": 5.663, "c": 10.425}, "sites": [["Cd", "4a", 0, 0, 0], ["Si", "4b", 0, 0, 0.5], ["P", "8d", 0.2947, 0.25, 0.125]], "relaxed_in": "PBE+D3", "starting_structure": "a calculated one from the Open Quantum Materials Database"}, "values": {"bulk_modulus_in_GPa": 82, "shear_modulus_in_GPa": 39, "Young's_modulus_in_GPa": 102}, "notes_on_the_results": {"notes": ["Elastic constants in GPa (atoms relaxed under strains of about 1%, x along a and y in the plane of a and b): C₁₁ = 123, C₁₂ = 60.4, C₁₃ = 67.2, C₃₃ = 105, C₄₄ = 54.1, C₆₆ = 51.1.", "A polycrystal, by Hill's mean: bulk modulus 82.2 GPa, shear modulus 39.4 GPa, Young's modulus 102 GPa, Poisson's ratio 0.29."]}, "run_times": {"this_calculation": ["Our DFT code, PBE+D3 relaxation in a fixed cell for the elastic constants, 5 runs (8 atoms, 5×5×5 k-mesh): from 9 s (2 steps) to 55 s (6 steps) on 4 vCPUs, summing to 2.2 min."]}}